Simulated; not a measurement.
{"formula": "CaLaRh", "space_group": "R-3m", "property": "relaxed structure and formation energy", "method": {"name": "r²SCAN+rVV10", "program": "dft", "known_error": "On layered crystals in our tests, it missed measured formation enthalpies by 0.08 eV per atom and volumes by 1.9% on average. Its competing phases and elements may have used any of our builds. Put on one zero, their energies agreed within 0.13 meV per atom in nine of ten, but about one magnetic run in fifty ended in another state."}, "notes": ["A learned potential took the relaxation's first steps, and DFT finished it. No distortion of lower symmetry was looked for, except any that an order of spins or orbitals brings, so the crystal may be unstable against one.", "The hull is built from a list of measured and predicted phases of these elements, in the same method. Most of those were relaxed by a learned potential and then loosely by DFT, which in a few left the potential's cell as it was.", "In our tests the cohesive energies of 22 transition metals missed by 0.4 eV per atom on average, and a compound carries its elements' errors in proportion.", "The states at the Fermi level are averaged over about 0.1 eV.", "The formation energy is relative to fcc Ca, double hcp La and fcc Rh."], "values": {"formation_energy_eV_per_atom": -0.418, "energy_above_hull_meV_per_atom": 100, "cohesive_energy_eV_per_atom": 4.51, "band_gap_eV": 0.0, "states_at_fermi_level_per_eV_per_atom": 0.34, "unenhanced_sommerfeld_coefficient_mJ_per_K2_per_mol_of_atoms": 0.81, "density_g_per_cm3": 4.99, "volume_Å3_per_atom": 31.28, "magnetic_order": "none", "dimensions_of_bonding": 2, "is_polar": false, "nearest_neighbours_Å": {"La–Rh": 2.73, "Ca–Rh": 2.93}, "neighbours": {"Ca": "3 Rh at 2.93 Å", "La": "3 Rh at 2.73 Å, 3 Ca at 3.87 Å and 9 La (3 at 4.02 and 6 at 4.13 Å)", "Rh": "3 La at 2.73 Å and 3 Ca at 2.93 Å"}, "lowest_mixture_of_other_formulas": [{"formula": "LaRh", "space_group": "P6_3/mmc", "share_of_atoms": 0.667, "formation_energy_eV_per_atom": -0.777, "structure_is_from": "Alexandria"}, {"formula": "Ca", "share_of_atoms": 0.333}], "energy_above_that_mixture_meV_per_atom": 100}, "structure": {"cell": {"a": 4.125, "c": 38.2}, "sites": [["Ca", "6c", 0, 0, 0.1222], ["La", "6c", 0, 0, 0.2909], ["Rh", "6c", 0, 0, 0.4109]], "relaxed_in": "r²SCAN+rVV10", "before_relaxation": {"source": "a calculated one from the Alexandria database", "space_group": "R-3m", "cell": {"a": 4.154, "c": 38.614}, "sites": [["Ca", "6c", 0, 0, 0.123], ["La", "6c", 0, 0, 0.29], ["Rh", "6c", 0, 0, 0.4125]]}}, "notes_on_the_results": {"notes": ["The strongest bonds, judged by their lengths, form layers, and the shortest contact between those is Ca–Ca at 4.15 Å.", "Another structure of this formula, one built by analogy with a form of LaMgRh, in space group Pnma, lies 22 meV per atom below the crystal. That structure has a formation energy of −0.441 eV per atom and 26.7 Å³ per atom, and is listed with 24 atoms in its primitive cell. On its own mesh of k-points, that structure's gap is zero in r²SCAN+rVV10.", "No lower state came from starting with parallel spins."]}, "run_times": {"relaxation_and_ground_state": ["The learned potential PET-MAD, first guess at the structure, which DFT may not use (6 atoms): 13 s on 4 vCPUs (AMD EPYC).", "r²SCAN+rVV10 single point, 4 runs (6 atoms): from 7 s (196 k-points, light settings) to 16 s (64 k-points, spin-polarised) on 4 vCPUs (AMD EPYC), summing to 49 s.", "r²SCAN+rVV10 relaxation (6 atoms, 98 k-points, 7 steps): 16 s on 4 vCPUs (AMD EPYC).", "r²SCAN+rVV10 relaxation, 2 runs (6 atoms): 10 s (256 k-points, 6 steps) and 15 s (675 k-points, 5 steps) on 16 vCPUs (AMD EPYC).", "r²SCAN+rVV10 single point with band energies (6 atoms, 256 k-points, bands at 144 k-points): 14 s on 16 vCPUs (AMD EPYC).", "Together these used 16 vCPU-minutes."]}}